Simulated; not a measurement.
{"formula": "Pb3CuO4", "space_group": "Cmcm", "property": "effective masses", "method": {"name": "r²SCAN+rVV10 without spin–orbit coupling or phonons, as the bare bands' conductivity masses, averaged over each edge's carriers at 300 K", "program": "The DFT code and BoltzTraP2 26.3.1", "known_error": "We have no test on magnets, whose masses depend strongly on the functional."}, "notes": ["The layers lie in the ac plane.", "A carrier's mass is the harmonic mean over directions.", "The distance to the next band is the least at one k-point, among the states within 0.1 eV of the edge.", "The moments are held in their order, which a real crystal may have lost at 300 K. Another order, even of nearly the same energy, can halve or double a heavy mass.", "Values are capped at 50 mₑ. A heavier mass is only rough, and the interpolation's noise can make it far too light.", "The remaining notes are on the crystal's structure and ground state.", "r²SCAN binds monovalent Cu in oxides too weakly against divalent Cu and the metal, by about 0.1 eV for each Cu atom in our test against measurement. So it makes Cu₂O unstable against CuO and Cu, though the real one is stable.", "Without a U, the gap in r²SCAN+rVV10 of a compound with moments on an open d shell can be several times too narrow.", "r²SCAN+rVV10 can choose the wrong magnetic order, or give one to a crystal that really has none."], "caution": "Some of these results are doubtful; see the notes after them.", "values": {"electron_mass_mₑ": 1.5, "electron_masses_by_direction_mₑ": {"along a": 0.84, "along c": 1.2, "along b": 22}, "electron_mass_within_layers_mₑ": 0.99, "electron_density_of_states_mass_mₑ": 1.9, "effective_density_of_conduction_states_at_300_K_per_cm3": 6.7e+19, "distance_to_the_next_conduction_band_of_its_spin_eV": 0.02, "hole_mass_mₑ": 0.97, "hole_masses_by_direction_mₑ": {"along a": 0.38, "along c": 2.1, "along b": "over 50"}, "hole_mass_within_layers_mₑ": 0.65, "hole_density_of_states_mass_mₑ": 3.6, "effective_density_of_valence_states_at_300_K_per_cm3": 1.7e+20, "distance_to_the_next_valence_band_of_its_spin_eV": 0.0}, "structure": {"cell": {"a": 3.933, "b": 21.225, "c": 7.74}, "sites": [["Pb", "4c", 0, 0.0473, 0.25], ["Pb", "8f", 0, 0.3351, 0.5067], ["Cu", "4c", 0, 0.9032, 0.25], ["O", "4c", 0, 0.3909, 0.25], ["O", "4c", 0, 0.6041, 0.25], ["O", "8f", 0, 0.1079, 0.5059]], "relaxed_in": "r²SCAN+rVV10", "starting_structure": "a calculated one from the Alexandria database"}, "ground_state": {"method": "r²SCAN+rVV10", "program": "dft", "energy_above_hull_meV_per_atom": 79, "magnetic_order": "antiferromagnetic"}, "notes_on_the_results": {"notes": ["Holes: 0.38 mₑ along a, 2.15 along c and 1500 along b, with a harmonic mean of 0.97. Within the layers the mass runs from 0.38 mₑ along a to 2.15 along c, with a harmonic mean of 0.65. Their density-of-states mass, with all bands and valleys, is 3.61 mₑ. Two bands of one spin meet at the edge, to within 5 meV.", "The gap of these bands, 1.09 eV, is well under HSE06's, 2.60, but HSE06 can overstate the gaps of such compounds, so either may be the nearer.", "The magnetic cell is twice as large as the crystal's primitive cell. That folds the bands, so the next band can be the same one, brought from another wavevector.", "The remaining notes are on the crystal's structure and ground state.", "The crystal's relaxation began in space group Pmmn with 16 atoms in the primitive cell, and didn't keep that symmetry."]}, "run_times": {"this_property": ["r²SCAN+rVV10 single point with band energies, 6 runs (32 atoms, 60 k-points, spin-polarised): from 19 s (bands at 1 k-point) to 5.4 min (bands at 320 k-points) on 16 vCPUs, summing to 16 min.", "BoltzTraP2, band interpolation and Boltzmann transport (32 atoms, 12 bands, 475 irreducible k-points): 4 s on 4 vCPUs (Intel Xeon).", "Together these used 4.3 vCPU-hours."]}}